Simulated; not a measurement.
{"formula": "CaSb2", "space_group": "P2_1/m", "property": "surface energy and work function", "of": {"face": "(1 0 -1)", "termination": "Ca, with Sb at 0.32 Å beneath it as cut"}, "method": {"name": "r²SCAN+rVV10 on a slab", "program": "dft", "known_error": "In our r²SCAN tests, work functions were 0.2 eV too low on average and up to 0.7 (37 faces of 16 crystals), and five elements' mean surface energies within 21% of measurement; compounds' are untested."}, "notes": ["The surface stress is rough: in our test on one face of a metal, it went from 0.8 to 1.9 N/m with the mesh and the thickness.", "The cut breaks 16.0 Ca–Sb (3.30 Å) and 5.3 Sb–Sb (2.92 Å) bonds per nm², for the two new faces together.", "The slab is bare and stoichiometric. A learned potential (PET-OMat) chose its cut and starting positions, from which r²SCAN+rVV10 relaxed it, with its middle held. A reconstruction may have been missed, and no other thickness was tried.", "The values leave out spin–orbit coupling."], "structure": {"cell": {"a": 4.724, "b": 4.187, "c": 9.069, "beta": 106.37}, "sites": [["Ca", "2e", 0.0635, 0.25, 0.2148], ["Sb", "2e", 0.4825, 0.25, 0.8843], ["Sb", "2e", 0.7038, 0.25, 0.4824]], "relaxed_in": "r²SCAN+rVV10", "starting_structure": "a calculated one from the Materials Project", "slab": {"atoms": 24, "thickness_A": 18.3, "surface_cell": {"a": 4.19, "b": 8.97, "gamma": 90.0}}}, "values": {"surface_energy_J_per_m2": 0.8, "work_function_eV": 3.53, "tensile_surface_stress_averaged_over_directions_N_per_m": 0.9, "outer_atoms_move_out_from_slab_middle_A": {"Ca": -0.25}}, "ground_state": {"method": "r²SCAN+rVV10", "program": "dft", "energy_above_hull_meV_per_atom": 0, "magnetic_order": "none"}, "notes_on_the_results": {"notes": ["Another cut of this face gives 0.82 J/m², as the mean of its two sides."]}, "run_times": {"this_property": ["The learned potential PET-OMat, first guess at the structure, which DFT may not use (6 atoms): 9 s on 4 vCPUs (AMD EPYC).", "The learned potential PET-OMat, screening and relaxations of candidate slabs, 3 runs (at most 112 atoms): from 53 s (1 face) to 3.0 min (14 faces) on 16 vCPUs (AMD EPYC), summing to 4.8 min.", "r²SCAN+rVV10 relaxation in a fixed cell, 5 runs (cell with vacuum): from 23 s (12 atoms, 72 k-points, 7 steps) to 87 s (24 atoms, 36 k-points, 7 steps) on 16 vCPUs (AMD EPYC), summing to 4.8 min.", "r²SCAN+rVV10 single point, 9 runs: from 13 s (6 atoms, 1,170 k-points) to 78 s (24 atoms, 81 k-points, cell with vacuum) on 16 vCPUs (AMD EPYC), summing to 5.1 min.", "Together these used 3.9 vCPU-hours.", "These runs were for 5 cuts of its faces together."]}}